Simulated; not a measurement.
{"formula": "Ti12Sn3Sb", "space_group": "Pmmm", "property": "orbital make-up of the electronic states", "method": {"name": "r²SCAN, with Löwdin's projections of the states", "program": "our DFT code", "known_error": "In our tests on 61 crystals, our DFT code and VASP agreed within 0.05 eV on a centre and 1 point on a share nine times in ten, but another choice of orbitals often changes a share by 10 to 60% of itself, and typically moves a centre by 0.1 eV, or by 0.3 for an early metal's d and 0.7 for a metal's p."}, "notes": ["Our DFT code projects the states on free atoms' orbitals, made orthogonal by Löwdin's method, and our own script averages over energy, so counts and shares are approximate.", "A shell's centre is the mean energy of the middle 80% of its filled states, over all its element's atoms, and its marks are the means around their 10% and 90% points. Its count includes its share of the bonds, so a formally empty shell has one too.", "Energies are from the Fermi level, and states are counted down to −17 eV. A shell may have gaps between its marks, so its centre is a mean and needn't be a level. Weight in a distant band can pull a mark far out, and the centre too.", "Densities of states are of both spins, and are converged to about 5%, except beside narrow peaks and in dips. Those at the Fermi level are averaged over about 0.1 eV, so beside a steep edge they take in its tail.", "The rest of the states lies in shells that aren't named, such as most elements' outer s, or in no orbital, as between the atoms. Most metals' empty p shells aren't projected on, so their neighbours' counts and shares take in part of that weight.", "These states are calculated without spin–orbit coupling, which would split Sb 5p and Sn 5p.", "The remaining notes are on the crystal's structure and ground state.", "r²SCAN can give a metal moments that are too large, or that the real one lacks, and can choose the wrong order."], "structure": {"cell": {"a": 5.261, "b": 5.26, "c": 10.522}, "sites": [["Ti", "2i", 0.2502, 0, 0], ["Ti", "2j", 0.2481, 0, 0.5], ["Ti", "2r", 0, 0.5, 0.1253], ["Ti", "2r", 0, 0.5, 0.3751], ["Ti", "4v", 0.5, 0.2494, 0.2502], ["Sn", "1f", 0.5, 0.5, 0], ["Sn", "2q", 0, 0, 0.2501], ["Sb", "1h", 0.5, 0.5, 0.5]], "relaxed_in": "r²SCAN", "starting_structure": "a calculated one from the Alexandria database"}, "values": {"filled_shells": {"Ti 3d": {"electrons_per_atom": 3.0, "centre_eV": -1.41, "lower_mark_eV": -3.6, "upper_mark_eV": -0.3}, "Sn 5s": {"electrons_per_atom": 1.3, "centre_eV": -8.4, "lower_mark_eV": -8.9, "upper_mark_eV": -6.3}, "Sn 5p": {"electrons_per_atom": 3.4, "centre_eV": -3.1, "lower_mark_eV": -4.7, "upper_mark_eV": -1.6}, "Sb 5s": {"electrons_per_atom": 1.5, "centre_eV": -10.72, "lower_mark_eV": -11.0, "upper_mark_eV": -8.5}, "Sb 5p": {"electrons_per_atom": 3.8, "centre_eV": -4.12, "lower_mark_eV": -5.3, "upper_mark_eV": -2.3}}, "states_at_the_fermi_level_per_eV_per_atom": 0.79, "mean_states_per_eV_per_atom_in_ranges_from_the_fermi_level": {"−1.5 to 0 eV": 1.03, "−0.3 to 0 eV": 0.72, "0 to 0.3 eV": 0.78, "0 to 1.5 eV": 1.0}, "shares_at_the_fermi_level_percent": {"Ti 3d": 87, "Sn 5p": 3, "Sb 5p": 1, "the rest": 8}, "states_at_the_fermi_level_per_eV_per_atom_of_its_element": {"Ti 3d": 0.92, "Sn 5s": 0.015, "Sn 5p": 0.13, "Sb 5s": 0.015, "Sb 5p": 0.1}}, "ground_state": {"method": "r²SCAN", "program": "our DFT code", "energy_above_hull_meV_per_atom": 2, "magnetic_order": "ferromagnetic"}, "notes_on_the_results": {"notes": ["Within 1.5 eV of the Fermi level the density of states, per eV and atom and averaged over about 0.1 eV, is highest (1.44) at +0.85 eV. Within 1.5 eV of the Fermi level it is lowest (0.68) at −0.15 eV."]}, "run_times": {"this_property": ["Our DFT code, r²SCAN single point with density of states (16 atoms, 196 k-points, 1,183-point k-mesh for the density of states, spin-polarised): 8.2 min on 16 vCPUs (AMD EPYC)."]}}